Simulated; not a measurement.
{"material": "A free film of wurtzite (P6₃mc) ZnO with (11-20) faces, 10 layers of cations thick, at its crystal's own lattice, with 1 × (O added as a peroxide) on each face of the cell", "series": ["A free film of wurtzite (P6₃mc) ZnO with (11-20) faces, 10 layers of cations thick, at its crystal's own lattice, with both faces ended alike. What changes is the ending."], "method": "Plane-wave PAW DFT in VASP 6.6.1, with static nuclei and a 600 eV cutoff, on a neutral periodic film of Zn20O22 with 14 Å of vacuum and a dipole correction. It was cut from the crystal's r²SCAN+rVV10 structure (indexed on a cell of 3.231, 3.231 and 5.200 Å at 90.0°, 90.0° and 120.0°), with a face of 5.200 × 5.596 Å at 90.0°. Energies are on a 2×3 k-mesh that is shifted off Γ. Levels are on a 4×4 one with Γ, which can miss a band's edge, and so are HSE06's energies, as differences from r²SCAN+rVV10's. One-shot HSE06 is HSE06's energy and levels on r²SCAN+rVV10's orbitals, without self-consistency. There is no vibrational energy, substrate or electrode. The learned potential PET-MAD, with an electrostatic term of ours, relaxed 492 arrangements of a face on 2 cuts of the crystal, with the inside held, and then 52 whole films. With its steps, r²SCAN+rVV10 relaxed 2 structures, and this is the lowest that keeps the phase. The others ended +0.16 eV from it. No larger cell was searched, and no other phase unless the film fell into it. Every atom was free, with no symmetry. The other functionals' values are single points on that structure and on its crystal's. By our own marks, a film keeps its phase if at most a twentieth of its middle layers' bonds break, as few are new, and as vectors they lie within 0.28 Å of the crystal's on average. A bond that moves by over 1.2 Å counts as broken.", "known_errors": ["We have no measured energy for this sort of ending.", "The crystals' ionisation energies in HSE06, one-shot or self-consistent, against 9 from photoemission on oxides and GaN: 7% off on average (our mark is 10%), and 3 are too large in size; the changes between them are 71% off (mark 50%), and 24 of 27 go the right way. This missed our marks.", "A search with twice the effort, from another seed, found a lower form, by over 0.02 J/m², in 3 of 34 films with an ending or moved ions that keep their phase. The largest gain was 0.09 J/m², or 8% of their mean surface energy.", "The records give the forms so found, but a film with no such start may have missed as much.", "In PBEsol, Quantum ESPRESSO's energies for each area differ from VASP's by 1.1% on average, in 82 of our bare films.", "On average over the 27 of our bare ZnO films that had both, one-shot HSE06 differs from self-consistent HSE06 by 0.4% in the energy for each area, +0.32 eV (+5.0%) in the ionisation energy and +0.09 eV (+3.4%) in the gap."], "thickness_at_the_crystal's_density_nm": 1.62, "r²SCAN+rVV10_phase": "Of the 48 bonds that its middle has as cut, it has broken 0, and it has made 0 new. As vectors they lie 0.02 Å from the crystal's. The coordination there is 4.0. So it keeps its phase.", "energies": {"about": "The film's energy over that of its crystal and the gases, for the area of its two faces, so it's their mean. The cell takes up 1 O2, as free molecules at 0 K.", "surface_energy_J_per_m2": {"r²SCAN+rVV10": 1.832, "r²SCAN": 1.69, "PBEsol": 1.522, "LDA": 1.567, "one-shot HSE06": 1.62, "spread_as_percent_of_the_main_value": 17}, "the_compound's_usual_phase": "wurtzite (P6₃mc)", "the_film's_energy_over_that_phase's_crystal_and_the_gases_meV_per_cation": {"r²SCAN+rVV10": 332.7, "r²SCAN": 306.9, "PBEsol": 276.4, "LDA": 284.6, "one-shot HSE06": 294.3}, "coverage": "3.44 × (O added as a peroxide) per nm²", "energy_of_the_change_from_the_bare_film_eV": {"for": "each (O added as a peroxide)", "r²SCAN+rVV10": 0.876, "r²SCAN": 0.953, "PBEsol": 0.863, "LDA": 0.632, "one-shot HSE06": 1.055, "methods_agree_on_the_sign": "yes"}}, "r²SCAN+rVV10_stress": {"about": "The film's stress beyond its crystal's, as the mean of its two faces. It's positive where a face would shrink, and x is along the cell's first axis.", "surface_stress_N_per_m": {"xx": 1.08, "yy": -0.24, "xy": 0.0}}, "r²SCAN+rVV10_polarisation": {"cations'_mean_shift_against_the_anions_along_x_y_and_the_normal_A": {"in_the_crystal": [0.624, 0.0, 0.0], "in_the_film's_middle": [0.625, 0.0, 0.0]}, "about_that_shift": "The film's is the crystal's, plus the mean change in each middle cation's offset from the centre of the 5 anions that are its nearest in the unstrained crystal.", "that_shift_in_the_middle_along_the_crystal's_as_percent_of_it": 100}, "levels_eV": {"the_top's_vacuum_over_the_bottom's": {"r²SCAN+rVV10": 0.0, "r²SCAN": 0.0, "PBEsol": 0.0, "LDA": 0.0}, "about_the_edges": "Against the vacuum beside each face. The film's own edges are its last filled and first empty levels, wherever in the film they lie. The crystal's edges are those of the bulk, placed by the mean potential at the middle layers' cations, so they leave out surface states and confinement.", "the_film's_own_edges": {"r²SCAN+rVV10": {"top": {"ionisation_energy": 6.33, "electron_affinity": 5.14}, "bottom": {"ionisation_energy": 6.33, "electron_affinity": 5.14}, "gap": 1.19}, "one-shot HSE06": {"top": {"ionisation_energy": 7.31, "electron_affinity": 4.85}, "bottom": {"ionisation_energy": 7.32, "electron_affinity": 4.86}, "gap": 2.46}}, "the_crystal's_edges": {"r²SCAN+rVV10": {"top": {"ionisation_energy": 6.68, "electron_affinity": 5.5}, "bottom": {"ionisation_energy": 6.68, "electron_affinity": 5.5}, "gap": 1.19}, "one-shot HSE06": {"top": {"ionisation_energy": 7.74, "electron_affinity": 5.17}, "bottom": {"ionisation_energy": 7.75, "electron_affinity": 5.17}, "gap": 2.58}}, "change_in_the_crystal's_ionisation_energy_from_the_bare_film_as_the_faces'_mean": {"r²SCAN+rVV10": 0.43, "one-shot HSE06": 0.44, "methods_agree_on_the_sign": "yes"}, "a_triplet's_energy_over_this_state_in_r²SCAN+rVV10": "about 2.5. "}, "r²SCAN+rVV10_structure": {"about": "Coordinations are Hoppe's effective ones, with their weighted bond lengths. An anion's charge is Bader's, with its hydrogens'. A face's anions are those down to 1.2 Å under its outer layer of cations.", "space_group_within_0.05_A": "P2_1", "its_cut_leaves_two_like_faces": true, "the_crystal": {"coordination": 4.0, "bond_A": 1.969, "bader_charge_e": 1.27, "anions": ["2 O on 4 cations at 1.97 Å, -1.27 e"]}, "layers_of_cations_from_the_top": {"coordination": [3.1, 4.0, 4.0, 4.0, 4.0, 4.0, 4.0, 4.0, 4.0, 3.1], "bond_A": [1.934, 1.961, 1.965, 1.969, 1.968, 1.968, 1.969, 1.965, 1.961, 1.933], "bader_charge_e": [1.28, 1.27, 1.27, 1.27, 1.27, 1.27, 1.27, 1.27, 1.27, 1.28]}, "spacings_between_them_A": [1.582, 1.639, 1.597, 1.624, 1.604, 1.624, 1.598, 1.639, 1.582], "their_changes_from_the_crystal's_percent": [-2.1, 1.4, -1.1, 0.5, -0.7, 0.5, -1.1, 1.5, -2.1], "each_face's_anions_and_any_foreign_ones_inside": {"top": ["1 O on 3 cations at 1.89 Å, -1.22 e", "2 O of a peroxide on 2 cations at 2.06 Å, -0.68 e"], "bottom": ["1 O on 3 cations at 1.89 Å, -1.22 e", "2 O of a peroxide on 2 cations at 2.06 Å, -0.68 e"]}, "cell_A": [[5.2, 0.0, 0.0], [0.0, 5.596, 0.0], [0.0, 0.0, 29.7]], "fractional_positions": {"O": "0.2966 0.9070 0.7648; 0.5058 0.7312 0.7528; 0.8446 0.1875 0.7455; 0.8889 0.6681 0.6898; 0.3649 0.3262 0.6889; 0.3810 0.8279 0.6366; 0.8764 0.1668 0.6358; 0.3776 0.3312 0.5814; 0.8786 0.6673 0.5814; 0.3778 0.8322 0.5274; 0.8779 0.1675 0.5272; 0.3778 0.3328 0.4728; 0.8778 0.6681 0.4726; 0.3785 0.8329 0.4187; 0.8774 0.1690 0.4186; 0.3761 0.3334 0.3643; 0.8808 0.6723 0.3634; 0.8644 0.1740 0.3111; 0.3886 0.8322 0.3103; 0.3441 0.3128 0.2545; 0.0054 0.7692 0.2472; 0.7962 0.5934 0.2352", "Zn": "0.4858 0.1812 0.7441; 0.9348 0.8590 0.7437; 0.9871 0.3303 0.6923; 0.5018 0.6535 0.6889; 0.0005 0.8355 0.6355; 0.4982 0.1622 0.6354; 0.9978 0.3338 0.5819; 0.4990 0.6637 0.5815; 0.9978 0.8345 0.5270; 0.4982 0.1654 0.5270; 0.9981 0.3348 0.4730; 0.4978 0.6658 0.4730; 0.9989 0.8365 0.4185; 0.4976 0.1664 0.4182; 0.9979 0.3380 0.3646; 0.5004 0.6647 0.3645; 0.0015 0.8468 0.3110; 0.4866 0.1700 0.3077; 0.4344 0.6413 0.2563; 0.9852 0.3191 0.2559"}}, "run_times": ["a crystal's r²SCAN+rVV10 relaxation in VASP, with steps from PET-MAD (4 atoms): 283 s on 8 vCPUs (AMD EPYC).", "a search of the faces with the learned potential PET-MAD, 6 runs (40 to 42 atoms): 67 to 261 s each on 16 vCPUs (AMD EPYC, Intel Xeon).", "a film's r²SCAN+rVV10 relaxation in VASP, with steps from PET-MAD, 3 runs (40 to 42 atoms): 1,169 to 2,167 s each on 16 vCPUs (AMD EPYC).", "relaxations with the learned potential PET-MAD, 2 runs (42 atoms): 12 to 29 s each on 8 vCPUs (AMD EPYC).", "a film's single points in VASP, in r²SCAN+rVV10, r²SCAN, PBEsol and the LDA, with Bader's charges by critic2, 2 runs (40 to 42 atoms): 843 to 1,334 s each on 16 vCPUs (AMD EPYC, Intel Xeon).", "a film's r²SCAN+rVV10 single point in VASP, as a triplet (42 atoms): 1,835 s on 16 vCPUs (AMD EPYC).", "a film's one-shot HSE06 single point in VASP, after one in r²SCAN+rVV10 (42 atoms): 922 s on 32 vCPUs (AMD EPYC).", "a crystal's single points in VASP, in r²SCAN+rVV10, r²SCAN, PBEsol and the LDA, with Bader's charges by critic2, 2 runs (4 atoms): 226 to 258 s each on 8 vCPUs (AMD EPYC, Intel Xeon).", "a crystal's one-shot HSE06 single point in VASP, after one in r²SCAN+rVV10, 2 runs (4 atoms): 329 to 370 s each on 8 vCPUs (AMD EPYC, Intel Xeon).", "a film's one-shot HSE06 single point in VASP, after one in r²SCAN+rVV10 (40 atoms): 1,879 s on 16 vCPUs (AMD EPYC).", "a molecule's r²SCAN+rVV10 relaxation in VASP, with steps from PET-MAD, and its single points in the other functionals (2 atoms): 832 s on 16 vCPUs (AMD EPYC)."]}